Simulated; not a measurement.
{"formula": "La2NiAu3Ga4", "space_group": "P-4m2", "property": "Bader charges", "method": {"name": "r²SCAN, with Bader's analysis of the density", "program": "our DFT code", "known_error": "In our tests on over 100 crystals, our DFT code's and VASP's mean charges of an element differed by 0.01 e in the median, and by about 0.3 e at most, in perchlorates, where our DFT code's match a calculation with all the electrons."}, "notes": ["Sites are numbered by element in the order of the structure's list, and are given only where an element's atoms differ by 0.05 e or more.", "A Bader charge is not an oxidation state: in a salt it's usually smaller, and in an alloy it also counts how the atoms share the space.", "Our own script averages the atoms' charges, and gives any maximum of the density on a bond between two like atoms of a non-metal or metalloid to those atoms.", "Electrons between the atoms, as in an electride, count as an atom's unless the density has a maximum there.", "The values leave out spin–orbit coupling."], "structure": {"cell": {"a": 4.382, "c": 10.453}, "sites": [["La", "2g", 0, 0.5, 0.2453], ["Ni", "1a", 0, 0, 0], ["Au", "1b", 0.5, 0.5, 0], ["Au", "2g", 0, 0.5, 0.6357], ["Ga", "1c", 0.5, 0.5, 0.5], ["Ga", "1d", 0, 0, 0.5], ["Ga", "2g", 0, 0.5, 0.8809]], "relaxed_in": "r²SCAN", "starting_structure": "a calculated one from the Alexandria database"}, "values": {"mean_charges_e": {"La": 1.64, "Ni": -0.41, "Au": -1.26, "Ga": 0.23}, "charges_of_unlike_sites_e": {"Au1": -1.1, "Au2": -1.35, "Ga1": 0.31, "Ga2": 0.31, "Ga3": 0.15}, "mean_basin_volumes_Å3": {"La": 22.1, "Ni": 16.8, "Au": 25.3, "Ga": 15.9}}, "ground_state": {"method": "r²SCAN", "program": "our DFT code", "energy_above_hull_meV_per_atom": 39, "magnetic_order": "none"}, "run_times": {"this_property": ["Our DFT code, r²SCAN single point with Bader charges (10 atoms, 432 k-points): 52 s on 4 vCPUs (AMD EPYC)."]}}